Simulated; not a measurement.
{"fragment": "Al(CH3CH(CH2)CH3)(MeCp)", "formula": "AlC10H16", "abbreviations": {"CH3CH(CH2)CH3": "isobutyl, C4H9", "MeCp": "methylcyclopentadienyl, C6H7"}, "face": "D0₂₃-ZrAl₃(110)", "about": "Part of a network of reactions for the thermal atomic layer deposition of ZrAl3 on itself. The slab was cut from the crystal at rev-vdW-DF2's lattice (a = 4.007, c = 17.296 Å), and is 8.6 Å thick, with its lowest 57% of atoms held and Al outermost. In rev-vdW-DF2 it had the lowest surface energy of 26 endings of 5 low-index faces that aren't polar, each in its smallest cell, at chemical potentials midway between those of the film's equilibria with its two neighbouring solids. In rev-vdW-DF2's tests of this slab with Cl, CO and an adatom, a finer k-mesh than the energies' moved an energy of adsorption by up to 0.03 eV (1.9%), a wider cell (where the site was the same) by 0.01 eV (0.7%), and more held layers by 0.05 eV (3.6%), where the percentages are of those energies' mean size. The film is taken to be this form of the crystal, though it may grow in another, or be amorphous.", "method": "Plane-wave PAW DFT. rev-vdW-DF2 made the structures and vibrations, from starts that learned potentials proposed, and r²SCAN+rVV10, optB88-vdW and RPBE are single points on those structures. optB88-vdW is close kin to rev-vdW-DF2, so their agreement shows little, and RPBE has no dispersion, so it binds large fragments too weakly. A star marks what is adsorbed. Each fragment is alone in its cell on a clean face, where a film that grows is crowded and rough. Energies are electronic, with no zero-point energy unless they say so. The slab is Al110Zr30, with its lowest 80 atoms held, in a cell of 2.45 nm² by 27.5 Å, with a dipole correction. Its k-mesh is 2×2 shifted for structures and 2×2 shifted for energies, which are extrapolated from a Gaussian smearing of 0.2 eV. Each energy had a search for lower electronic states. rev-vdW-DF2's also tested for a magnet, and the other methods have spin only where it found one. Free molecules and solids were relaxed in rev-vdW-DF2 too, in cells and meshes of their own, and each method has one cutoff for them and the slab. Atoms count as bonded within 1.22 times the sum of their covalent radii plus 0.1 Å, and hollows of different stacking aren't told apart. Wavenumbers are with the slab held still, so by the reduced mass the stretch of a bond to one of its atoms is too low, by up to about half where that atom is much the lighter.", "search": "The learned potential PET-MAD relaxed 112 starts, which were made by docking it at random sites. It then tried 96 changes to the lowest. Another learned potential relaxed 144 more starts. DFT relaxed 4 of the proposed structures.", "known_errors": ["Against 9 binding energies of H, O and small molecules on Ru, Rh and Ir, derived from measurements, the mean absolute error was 0.33 eV (29% of the mean size) in rev-vdW-DF2, 0.49 (43%) in r²SCAN+rVV10, 0.33 (29%) in optB88-vdW and 0.29 (25%) in RPBE. In rev-vdW-DF2, all of them were too strong. RPBE's error is mostly that of NH₃ and two alkanes, which it binds too weakly or not at all. In rev-vdW-DF2, 7 differences between them of over 0.2 eV (0.61 on average) were 25% off, and 100% had the right sign. So rev-vdW-DF2 missed our pass mark (0.2 eV and 25%, with differences under 50% off and 85% right in sign). Trends between faces are barely tested. No measured case had a halogen, a precursor or a large ligand, or was on Mo or a compound.", "In all 26 whole reactions that were checked against tabulated enthalpies (of metal halides, carbonyls and RuO₄), all four methods put the way from the gaseous precursor to the film too far uphill, by a mean 1.6 to 1.9 eV a molecule (47% to 57% of the mean size). Their spread doesn't show this error, and how it's shared among the steps is unknown.", "A random 75 early fragments were searched again, about three times as hard and from another seed. In rev-vdW-DF2 that found a state over 0.1 eV lower (3% of a mean formation energy) in 6 of them, by at most 0.8 eV. The larger ones among them had had about 50 to 65 starts on PET-MAD, where later ones have 112."], "first_starts_that_became_something_else_on_PET-MAD": {"Al(MeCp)* + CH3CH(CH2)CH3*": 7}, "formation_energy_eV": {"reaction": "Al(solid) + 10 CH4(g) → Al(CH3CH(CH2)CH3)(MeCp)* + 12 H2(g)", "rev-vdW-DF2": 7.5, "r²SCAN+rVV10": 8.62, "optB88-vdW": 7.33, "RPBE": 10.22, "range": "2.89 eV, 34% of their mean size (1.29 eV without RPBE)", "signs": "agree"}, "in_rev-vdW-DF2": {"bonded": "Al to 2 Al and 1 Zr; C to 1 Al", "bonds_to_the_slab_Å": {"Al1–Al(s)": [2.86, 2.87], "Al1–Zr(s)": [2.87], "C26–Al(s)": [2.31]}, "own_bonds_Å": {"Al1–C2": 2.03, "C2–C5": 1.54, "C5–C7": 1.53, "C5–C11": 1.53, "C15–C19": 1.49, "Al1–C20": 2.53, "C19–C20": 1.39, "Al1–C22": 2.21, "C20–C22": 1.45, "C22–C24": 1.42, "C19–C26": 1.44, "C24–C26": 1.42}, "bader_charge_e": -0.47, "bader_charges_e": {"Al1": 1.07, "C2": -0.67, "C5": 0.09, "C7": 0.01, "C11": 0.03, "C15": 0.02, "C19": -0.03, "C20": -0.15, "C22": -0.39, "C24": -0.09, "C26": -0.36}, "work_function_eV": {"clean": 4.21, "with_it": 3.95}, "d_band_centre_of_the_bonded_atoms_when_clean_eV": 1.24, "largest_move_of_a_slab_atom_Å": 0.12, "wavenumbers_cm-1": "30 39 50 56 76 80 91 98 121 125 146 177 207 228 243 268 277 295 329 334 377 406 576 581 597 618 622 715 747 795 802 828 843 898 922 926 940 963 976 999 1013 1030 1041 1054 1143 1152 1185 1203 1212 1296 1306 1336 1345 1345 1362 1365 1374 1389 1422 1424 1436 1436 1447 1449 1497 2835 2887 2897 2905 2906 2924 2956 2956 2985 2991 3001 3011 3068 3097 3112 3120", "poses_and_their_eV_above_it_on_the_structures_mesh": [["Al to 2 Al and 1 Zr; C to 1 Al", 0.0], ["Al to 2 Al and 1 Zr; C to 1 Al", 0.02]], "structure_Å": "Al1 0.00 0.00 1.38; C2 -0.63 1.58 2.49; H3 -1.63 1.26 2.85; H4 -0.86 2.46 1.85; C5 0.22 2.09 3.66; H6 0.36 1.27 4.39; C7 1.60 2.56 3.19; H8 2.18 1.76 2.71; H9 1.50 3.38 2.46; H10 2.20 2.95 4.03; C11 -0.50 3.23 4.40; H12 0.08 3.58 5.27; H13 -0.65 4.09 3.72; H14 -1.49 2.91 4.76; C15 -2.01 -3.62 3.09; H16 -2.82 -2.99 3.47; H17 -1.87 -4.46 3.78; H18 -2.33 -4.05 2.12; C19 -0.75 -2.84 2.93; C20 -0.52 -1.52 3.33; H21 -1.25 -0.88 3.83; C22 0.87 -1.18 3.04; H23 1.42 -0.35 3.49; C24 1.48 -2.33 2.51; H25 2.53 -2.43 2.24; C26 0.48 -3.34 2.38; H27 0.69 -4.41 2.21; Zr(s) 0.31 -0.48 -1.44; Al(s) -2.02 -1.52 0.04; Al(s) 0.27 2.24 -0.39; Al(s) 0.42 -3.02 0.10"}, "doubts": ["Some of these results are doubtful; see the notes after them."], "notes_on_the_results": {"doubts": ["In DFT 1 of its 4 starts didn't stay whole, and the lowest of those became Al(CH3CH(CH2)CH3)* + (MeCp)*, so this minimum may be a high and short-lived one, whose energy is no guide to how strongly the face binds it."]}, "run_times": ["a search for a fragment's poses with the learned potential PET-MAD (167 atoms): 2,224 s on 16 vCPUs (AMD EPYC).", "relaxations with a learned potential, and not DFT (167 atoms): 34 s on one shared H100.", "rev-vdW-DF2 relaxation of a slab, 5 runs (140 to 167 atoms): 65 to 1,737 s each on 16 vCPUs (AMD EPYC, Intel Xeon).", "rev-vdW-DF2 single point on a slab, with a search for lower electronic states, 3 runs (140 to 167 atoms): 54 to 376 s each on 16 vCPUs (AMD EPYC).", "r²SCAN+rVV10 single point on a slab, with a search for lower electronic states, 2 runs (140 to 167 atoms): 194 to 318 s each on 16 vCPUs (AMD EPYC, Intel Xeon).", "optB88-vdW single point on a slab, with a search for lower electronic states, 2 runs (140 to 167 atoms): 68 to 87 s each on 16 vCPUs (AMD EPYC, Intel Xeon).", "RPBE single point on a slab, with a search for lower electronic states, 2 runs (140 to 167 atoms): 33 to 57 s each on 16 vCPUs (AMD EPYC).", "rev-vdW-DF2 force constants of an adsorbate by finite differences in the DFT code, 5 runs (167 atoms): 991 to 1,514 s each on 16 vCPUs (AMD EPYC, Intel Xeon)."]}